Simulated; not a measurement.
{"property": "adsorption energy", "adsorbate": "BuNH2", "adsorbate_name": "butylamine", "adsorbate_formula": "C4H11N", "surface": "W(110), with half a layer of O in threefold hollows (2×1)", "series": ["Adsorption of ammonia and the primary amines, RNH2, on W(110), with half a layer of O in threefold hollows (2×1), changing the group R", "Adsorption of butyl compounds, BuX, on W(110), with half a layer of O in threefold hollows (2×1), changing the head group X", "Adsorption of BuNH2 on metals with adsorbed O, changing the metal, with its usual cover of O"], "definition": "The energy of the slab with one adsorbate, less those of the relaxed clean slab and the free adsorbate, so that a negative one means binding. It has no zero-point, thermal or spin–orbit term.", "method": "Plane-wave PAW DFT, with a dipole correction and Gaussian smearing of 0.2 eV, extrapolated to none. r²SCAN+rVV10 relaxed the slabs at a cutoff of 570 eV with a Γ-centred 3×3 mesh. rev-vdW-DF2 and vdW-DF2 each relaxed the lowest structure and its references again, with no search of its own (so a looser form may be lower in it) and with the slab scaled to its own lattice, at 510 eV (570 for vdW-DF2). The free adsorbate is in a box, at Γ with 0.01 eV of smearing, relaxed from a conformer that the learned potential OrbMol chose. The DFT code's cutoffs are the middle of a smooth edge, and its single points have its search for lower electronic states. The slab's runs have no spin.", "slab": "The slab was cut from the bulk crystal, with 4 atomic layers. The lowest 2 are held at the bulk's places. Its cell has 64 W and 8 O, and one adsorbate on one side, which is 0.88 per nm².", "search": "The learned potential PET-MAD with D3 and another learned potential proposed poses from 240 starts and 48 further moves. DFT took a few steps in 10 trials, and went on to relax 4. The search was for the whole molecule, and didn't look for its reactions, whose products may lie much lower. Starts were put in contact, so a barrier may lie between the gas and a structure here.", "known_errors": "This sort of face wasn't checked against measurements. On others r²SCAN+rVV10 mostly bound small adsorbates too strongly, with mean errors of 23% for atoms, radicals and CO on bare metals, 31% for other molecules there and 41% on bare conducting compounds. Against the RPA on its own structures, on Cu, Ru, Mo and TiN, r²SCAN+rVV10 bound molecules more strongly by 0.42 eV on average (44%, in 38 cases), and atoms and radicals by 0.45 eV (12%, in 17). rev-vdW-DF2 did so by 21% and 13%. In 70 random cases, two searches that were at least as thorough as this one differed by over 0.05 eV in five (by up to 1.2 eV, or about 50%), and in a sixth only one of them found a minimum with the molecule whole. So a lower structure is missed in a few per cent or more. In 25 cases, 1.3 to 2 times the area moved the energy by 0.02 eV on average (1%), and 0.19 at most. On ten metallic faces two more held layers moved CO's and O's energies by 0.06 eV on average (2%), and by 0.13 at most.", "adsorption_energy_eV": {"r²SCAN+rVV10": -1.59, "rev-vdW-DF2": -1.44, "vdW-DF2": -1.16}, "agreement": "The 3 functionals agree on the sign. They span 0.43 eV, or 27% of r²SCAN+rVV10's value.", "log10_of_the_desorption_rate_per_s": {"about": "Only an estimate, which takes the binding energy for the barrier. Its prefactor of 1e16 per second is assumed, and could be off by two or three powers of ten. Each 0.1 eV of error in the energy is about another, and r²SCAN+rVV10 mostly binds too strongly, so the true rate is probably higher, and may lie outside the range. A reaction may come first.", "150 °C": {"r²SCAN+rVV10": -3, "range_over_the_functionals": [-3, 2]}, "300 °C": {"r²SCAN+rVV10": 2, "range_over_the_functionals": [2, 6]}}, "in_r²SCAN+rVV10": {"geometry": {"about": "A bond here is a distance within 0.4 Å of the sum of two covalent radii, or 0.3 Å with H.", "binding": "Its N is bonded to 1 W of the surface.", "bonds_to_the_surface": {"adsorbate N (which had bonds to 1 C and 2 H) to surface W (which had 1 O among its neighbours)": {"ang": [2.32], "bond_index_ICOBI": [0.37]}}, "height_of_its_lowest_N_over_the_outermost_O_ang": 1.24, "its_most_changed_bonds_free_and_adsorbed_ang": {"C–N": [[1.461, 1.494]], "C–C": [[1.526, 1.51], [1.524, 1.522], [1.523, 1.522]]}, "angles_free_and_adsorbed_deg": {"at its bonded N": [[106.0, 109.8, 109.9], [106.0, 107.7, 109.4]]}, "largest_move_in_the_slab_but_for_H_ang": {"W": 0.17}, "shortest_distance_to_its_periodic_images_ang": 5.31}, "parts_of_the_energy_eV": {"straining_the_slab": 0.29, "straining_the_adsorbate": 0.06, "between_its_periodic_images_without_the_slab": 0.0, "joining_the_two_in_those_shapes": -1.94}, "rVV10's_term_within_the_whole_eV": -0.52, "bader_charges_e": {"net_on_the_adsorbate's_atoms": 0.12, "at_its_closest_bonds_before_and_after": {"adsorbate N (which had bonds to 1 C and 2 H)": [-1.04, -1.1], "surface W (which had 1 O among its neighbours)": [0.38, 0.57]}}, "dipole_of_the_free_adsorbate_debye": 1.37, "work_function_clean_and_covered_eV": [5.13, 4.07], "d_band_centre_of_the_clean_site_from_the_fermi_level_eV": {"W": -0.18}, "other_relaxed_structures": [{"binding": "Its N is bonded to 1 W of the surface.", "closest_bonds": ["adsorbate N (which had bonds to 1 C and 2 H) to surface W (which had 1 O among its neighbours), 2.34 Å"], "energy_from_the_same_zero_eV": -1.56}], "structure": {"about": "In Å, from the slab's nearest atom, with z along the outward normal.", "cell_ang": [[10.951, 0.0, 0.0], [-3.65, 10.325, 0.0], [0.0, 0.0, 29.0]], "adsorbate": ["C -4.31 2.81 2.90", "C -3.08 1.92 3.05", "C -3.15 0.70 2.14", "C -1.89 -0.13 2.20", "N -1.90 -1.26 1.22", "H -4.38 3.19 1.88", "H -5.23 2.26 3.11", "H -4.26 3.66 3.57", "H -2.18 2.49 2.81", "H -2.97 1.59 4.09", "H -3.30 1.05 1.11", "H -4.03 0.09 2.36", "H -1.02 0.48 1.96", "H -1.75 -0.55 3.20", "H -1.08 -1.84 1.40", "H -2.71 -1.86 1.40"], "nearest_atoms_of_the_slab": ["O 0.00 0.00 0.00", "W -1.60 -0.94 -1.06", "O 0.76 -2.66 -0.01", "O -4.67 -2.66 -0.01", "W -2.47 1.68 -1.23", "O -5.60 -0.08 -0.03", "O -1.03 2.50 -0.03", "O -6.52 2.50 -0.03", "W -5.11 1.58 -1.19", "W -4.22 -1.02 -1.20", "W -0.66 -3.50 -1.24", "W -3.29 -3.60 -1.19", "W -3.39 4.26 -1.22", "W -6.01 4.15 -1.17", "W 1.28 -1.01 -1.18", "O -1.97 5.08 -0.02", "W 0.38 1.58 -1.20", "O -3.78 -5.25 -0.03"]}}, "as_the_other_functionals_relaxed_it": {"rev-vdW-DF2": {"lattice_longer_by_percent": 0.3, "bond_from_its_N_to_W_ang": 2.33}, "vdW-DF2": {"lattice_longer_by_percent": 2.7, "bond_from_its_N_to_W_ang": 2.42}}, "orbital_levels_from_the_vacuum_eV": {"about": "An empty level within 1.2 eV of the vacuum is left out.", "r²SCAN+rVV10": {"free_adsorbate": {"highest_filled": -5.62}}}, "runs_below": "They are those on the slab with its adsorbate, and any that ran out of memory. The references' had like inputs, and are left out with their warnings. The first steps were stopped after six on purpose, which the DFT code can call a failure.", "run_times": ["relaxations with a learned potential, and not DFT (88 atoms): 37 s on one shared H100.", "search for poses with the learned potential PET-MAD-S 1.6.0 and D3 (88 atoms): 1,185 s on 16 vCPUs (AMD EPYC).", "r²SCAN+rVV10 first steps from several poses in the DFT code, 3 runs (88 atoms): 2,399 to 4,139 s each on 8 vCPUs (Intel Xeon).", "r²SCAN+rVV10 relaxation, 4 runs (88 atoms): 165 to 4,370 s each on 8 vCPUs (AMD EPYC, Intel Xeon).", "r²SCAN+rVV10 single point, 3 runs (88 atoms): 221 to 619 s each on 16 vCPUs (AMD EPYC, Intel Xeon).", "run in the DFT code that needed more memory, 2 runs: 435 to 581 s each on 8 vCPUs (Intel Xeon).", "rev-vdW-DF2 relaxation (88 atoms): 626 s on 8 vCPUs (AMD EPYC).", "rev-vdW-DF2 single point (88 atoms): 92 s on 16 vCPUs (Intel Xeon).", "vdW-DF2 relaxation (88 atoms): 1,111 s on 16 vCPUs (AMD EPYC).", "vdW-DF2 single point (88 atoms): 79 s on 16 vCPUs (AMD EPYC)."]}